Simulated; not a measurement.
{"formula": "CaNiSi2", "space_group": "Cmcm", "property": "electron–phonon coupling and superconductivity", "method": {"name": "Harmonic phonons and their coupling to the electrons by linear response in r²SCAN, without spin–orbit coupling, and then the isotropic Eliashberg equations, with an assumed μ* of 0.13, the conventional value (arXiv:cond-mat/9604124), which we take at the phonons' root mean square energy", "program": "dft", "known_error": "In our tests on 39 superconductors it gave 0.3 to 5.5 times the measured transition temperature, and typically 1.3 times, on 20 its λ was typically 1.5 times the value inferred from experiment, and a few metals that hardly superconduct, or don't, got transitions of up to 12 K."}, "notes": ["The mesh of phonons stands for a supercell 12 Å wide. The electrons' smearing of 0.4 eV, with which the phonons were calculated, can hide a weak charge-density wave. For the sums over the Fermi surface, the phonons and their coupling were interpolated onto a much denser mesh.", "In our test, V and two compounds of Ni got three to five times their measured transitions, and other crystals that are rich in V, Cr or Ni may too.", "Our own script gets the gap at 0 K, which is Δ and not 2Δ, from the isotropic transition by Mitrović's fit, the coherence length from that gap, and the penetration depth from λ and the plasma energy, as means over directions for a crystal without defects."], "caution": "Some of these results are doubtful; see the notes after them.", "values": {"electron_phonon_coupling_lambda": 0.42, "lambda_by_the_element_that_moves": {"Ca": 0.09, "Ni": 0.14, "Si": 0.19}, "three_lowest_branches_share_of_lambda_percent": 39, "most_strongly_coupled_share_of_the_zone_that_gives_half_of_lambda_percent": 45, "superconducting_temperature_K": 0.48, "superconducting_temperature_at_other_mu_star_K": {"0.10": 1.1, "0.16": 0.17}, "superconducting_temperature_anisotropic_K": 0.65, "superconducting_temperature_by_mcmillans_formula_K": 0.57, "superconducting_temperature_by_allen_and_dynes_formula_K": 0.58, "superconducting_gap_meV": 0.073, "london_penetration_depth_nm": 47, "coherence_length_nm": 1300, "sommerfeld_coefficient_with_phonon_enhancement_mJ_per_K2_per_mol_of_formula_units": 5.1, "states_of_both_spins_at_fermi_level_per_eV_per_atom": 0.38, "plasma_energy_eV": 5.0, "root_mean_square_fermi_speed_1e6_m_per_s": 0.65, "coupling_weighted_logarithmic_mean_phonon_energy_meV": 20, "coupling_weighted_root_mean_square_phonon_energy_meV": 25, "lambda_times_mean_square_phonon_energy_meV2": 270, "phonon_energy_below_which_half_of_lambda_lies_meV": 20, "highest_phonon_energy_meV": 53}, "structure": {"cell": {"a": 4.083, "b": 16.766, "c": 3.896}, "sites": [["Ca", "4c", 0, 0.1078, 0.25], ["Ni", "4c", 0, 0.3224, 0.25], ["Si", "4c", 0, 0.4591, 0.25], ["Si", "4c", 0, 0.7507, 0.25]], "relaxed_in": "r²SCAN", "starting_structure": "a calculated one from the Materials Cloud three-dimensional crystals database, as copied in the data set Massive Atomic Diversity"}, "ground_state": {"method": "r²SCAN", "program": "dft", "energy_above_hull_meV_per_atom": 0, "magnetic_order": "none"}, "notes_on_the_results": {"notes": ["The anisotropic transition temperature is from equations that let the gap vary over the Fermi surface, and follow the density of states away from the Fermi level. At a quarter of that temperature, the middle 90% of the states at the Fermi level have gaps of 0.047 to 0.126 meV, a spread of 89% of their mean. With a transition under 1 K, that spread is unsure, and isn't among the values.", "With an eighth of the points on the mesh for the Fermi surface, λ comes out within 1%, and the transition within 0.1 K. The full mesh's density of states is within 3% of the converged one. The phonons' own mesh wasn't refined. The phonons were calculated directly at none of the wavevectors that would double the primitive cell, so an instability there could be missed."]}, "run_times": {"this_property": ["r²SCAN single point, 2 runs (8 atoms): 8 s (64 k-points) and 26 s (630 k-points) on 4 vCPUs (Intel Xeon).", "r²SCAN relaxation (8 atoms, 270 k-points, 3 steps): 9 s on 4 vCPUs (AMD EPYC 9R45).", "r²SCAN DFPT electron–phonon coupling with its ground state, Boltzmann resistivity and Eliashberg equations (8 atoms, 405 k-points, 15-point q-mesh, 7,680-point fine k- and q-mesh): 22 min on 60 vCPUs (Intel Xeon).", "Together these used 22 vCPU-hours."]}}